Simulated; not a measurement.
{"formula": "Sr3WO6", "space_group": "R-3", "property": "point defect", "of": {"defect": "interstitial W"}, "method": {"name": "r²SCAN supercell at one k-point, searched from several starting structures in PBEsol, corrected for its size, and set against HSE06's band edges", "program": "VASP 6.6.1, with our DFT code for the band edges and the permittivity, and pydefect 0.10.1 for the correction"}, "notes": ["Charges from +6 to −2 were calculated, in a supercell of 60 atoms whose images lie 9.8 Å apart. There, at one mean-value k-point, away from Γ, VASP relaxed 29 defect structures with PBEsol, and then, with r²SCAN, the best at each charge that the defect held. A relaxation stops, often at its first step in the second functional, once it is predicted to gain under 4 meV more in the first or 8 meV in the second, and that gain is counted. One that runs out of steps may have up to 50 meV left. The size correction (after Kumagai and Oba) uses a static permittivity of 11.9 to 13.5 by axis.", "The band edges are HSE06's, by our DFT code, 4.7 eV apart. Aligned by the mean electrostatic potential, HSE06's valence-band top lies 0.72 eV below r²SCAN's, and its conduction-band bottom 0.42 eV above r²SCAN's, whose gap is 3.59 eV with the supercell's settings. These values leave out spin–orbit coupling, which narrows the ground state's gap by 0.06 eV. Unless it is said below, a deep level stays put while those edges move, so its depth changes by that edge's shift.", "Each charge's spin was chosen at a k-point that splits degenerate levels, and in PBEsol unless another came close there, so a higher one may be the true one. Only its likeliest places were calculated, so a lower one may have been missed. Only the nearest neighbours are listed, so longer bonds may be left out.", "The remaining notes are on the crystal's structure and ground state.", "In a wide-gap oxide of Ti, V, Nb, Ta, Mo or W, the gap in r²SCAN is typically 0 to 15% below the measured edge of absorption, by our tests."], "caution": "Some of these results are doubtful; see the notes after them.", "structure": {"cell": {"a": 9.828, "c": 11.479}, "sites": [["Sr", "18f", 0.0403, 0.2696, 0.2061], ["W", "3a", 0, 0, 0], ["W", "3b", 0, 0, 0.5], ["O", "18f", 0.0256, 0.1707, 0.9013], ["O", "18f", 0.0259, 0.1764, 0.4071]], "relaxed_in": "r²SCAN", "starting_structure": "a calculated one from the Alexandria database"}, "values": {"stable_charges": null, "transition_levels": null, "formation_energy_with_fermi_level_at_valence_band_top_eV": null, "formation_energy_with_fermi_level_in_mid_gap_eV": null}, "ground_state": {"method": "r²SCAN", "program": "our DFT code", "energy_above_hull_meV_per_atom": 22, "magnetic_order": "none"}, "notes_on_the_results": {"notes": ["The defect's levels aren't settled, since at a charge of +3 and +1 the whole cell rearranged. Started from the same rearrangement, the perfect supercell gains nothing that matters in PBEsol, so the rearrangement is the defect's own, and reaches too far for this cell.", "The study goes on without counting those runs of the defect, so none of the numbers below is settled. That leaves no calculated state at a charge of +1, though one there may be stable. It may lie far lower, so any formation energy below may be far too high, and any charge beyond those that were calculated is a guess. As the Fermi level rises through the gap, the defect's charge goes from +6 to +5, then +4, then +2, then 0, then −1. (+6/+5) lies 1.89 eV above the valence-band top and 2.84 eV below the conduction-band bottom. (+5/+4) lies 3.10 eV above the valence-band top and 1.64 eV below the conduction-band bottom. (+4/+2) lies 3.24 eV above the valence-band top and 1.50 eV below the conduction-band bottom. It takes more than one electron at once (negative U), and there the charge +3 lies 0.25 eV higher. (+2/0) isn't settled: at a charge of +1, a state that holds its electron may be missing. Whatever that state's energy, the charges +2 and 0 cross 3.32 eV above the valence-band top and 1.42 eV below the conduction-band bottom. The charge of 0 may not be stable at all, since the state at a charge of +1 may lie lower. (0/−1) lies 4.45 eV above the valence-band top and 0.29 eV below the conduction-band bottom.", "At a charge of +4, with two unpaired electrons and 80% of the atoms' spin on one W, it has 6 O at 1.93 to 2.17 Å, and one O atom has moved 0.9 Å towards it. At a charge of +5, with one unpaired electron and 79% of the atoms' spin on one W, it has 6 O at 1.86 to 2.21 Å, and 2 O atoms have moved 0.8 to 1.0 Å towards it. At a charge of +2, it has 4 O at 1.86 to 2.13 Å, and one Sr atom has moved 1.2 Å away from it. At a charge of +6, it has 6 O at 1.84 to 2.04 Å, and 2 O atoms have moved 0.9 to 1.0 Å towards it. At a charge of 0, with two unpaired electrons and 73% of the atoms' spin on one W, it has 4 O at 2.01 to 2.12 Å, and one Sr atom has moved 1.2 Å away from it.", "Formation energy, not settled: 1.58 eV with the Fermi level in mid-gap (−12.14 eV at the valence-band top and 5.67 eV at the conduction-band bottom), under the conditions of growth that favour the defect most, with a chemical potential, counted from the element at 0 K, of 0.00 eV for W, in equilibrium with elemental W. Under the conditions that favour it least, it costs 8.56 eV more. Where the energy is below zero, the defect would form until it had moved the Fermi level.", "At a charge of +6 the defect can capture an electron from the conduction-band bottom, which frees 2.84 eV. Its luminescence isn't settled, since its levels aren't, so these numbers are only for information. The atoms then move, by 2.9 amu^½ Å in mass-weighted distance, and give 1.09 eV to phonons, so the emission peaks at 1.75 eV. Of that relaxation, 0.49 eV is the correction for the cell's size, mostly for the ions' polarisation beyond it. The motion and its forces are only those within the cell. By the forces that set off that motion, the phonons' mean energy is 64 meV, and so the Huang–Rhys factor is 17. That makes the band 0.62 eV wide at half its height in the cold, and 0.68 eV at 300 K. The two states' parabolas cross 0.71 eV up, which is the classical barrier to capture without light. Any error in HSE06's gap passes into these energies.", "At a charge of +3 and +2 at least one starting structure didn't settle, or rearranged the whole cell, and is left out. Where W has a partly filled d or f shell, its levels are less sure, since r²SCAN misplaces such a shell. At a charge of +6 the correction for the cell's size is 5.0 eV. It takes the charge as a point, and hasn't been tested here at so high a charge, so what rests on that state is less sure than usual.", "These further numbers aren't settled. States at a charge of +3 and +1 aren't counted, since the whole cell rearranged. If they are counted, then by r²SCAN's own states, at +6, +5, +4, +3, +2, +1, 0, −1 and −2, the metastable (+2/+1) lies 1.84 eV below the conduction-band bottom, (+5/+3) lies 1.80 eV below the conduction-band bottom, (+3/+1) lies 1.44 eV below the conduction-band bottom and (+1/0) lies 1.00 eV below the conduction-band bottom.", "The remaining notes are on the crystal's structure and ground state.", "The crystal lies 22 meV per atom above another structure of this formula, one from the Materials Project in space group P1."], "on_the_method": {"known_error": "This sort of defect wasn't checked systematically, but donors' levels deeper than 0.1 eV were 0.4 eV from measured ones on average, and anion vacancies' 0.6 eV; formation energies were 0.5 eV off for Schottky and Frenkel pairs, nearly all in halides, and a like calculation of neutral oxygen vacancies was 0.8 eV off."}}, "run_times": {"this_property": ["Our DFT code, r²SCAN single point (20 atoms, 32 k-points): 9 s on 4 vCPUs (Intel Xeon).", "Our DFT code, HSE06 single point with band energies (20 atoms, 3×3×3 k-mesh, bands at 1 k-point): 35 s on 16 vCPUs (AMD EPYC).", "Our DFT code, r²SCAN single point with band energies (20 atoms, 54 k-points, bands at 4 k-points): 16 s on 4 vCPUs (Intel Xeon).", "Our DFT code, r²SCAN DFPT Γ-point phonons, permittivity and Born charges with their ground state (20 atoms, 32 k-points, further k-points of its own for the field's response): 34 s on 16 vCPUs (AMD EPYC).", "pydefect, finite-size charge corrections, 40 runs: 2 to 3 s each on 4 vCPUs, summing to 82 s.", "Its runs, timed or not, include those on the perfect crystal, and any on an element, but not those behind its hull of competing phases."]}}